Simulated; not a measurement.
{"formula": "Ba2In2Se5", "space_group": "Pbca", "property": "the band gap in LAK, TASK, mTASK or HLE17, semilocal stand-ins for a hybrid", "method": {"name": "a meta-GGA made for gaps, starting from the crystal as relaxed in r²SCAN+rVV10", "program": "VASP 6.6.1", "settings": {"functional": "TASK"}, "run_in": "TASK", "in_general": "Each meta-GGA is self-consistent on the ground state's structure and magnetic order, without spin–orbit coupling. Against measured gaps, our mean signed errors for s–p semiconductors and for insulators over 4.5 eV were: TASK +0.1 and −0.5 eV, mTASK +0.4 and +0.5, LAK −0.2 and −2.4, HLE17 −0.3 and −1.7, and r²SCAN −0.6 and −2.5. All were low for oxides with empty d shells, and TASK averaged −0.7 in oxides and fluorides. VASP gives the levels, and our own scripts find the band edges. Any check in GPAW calls Libxc through a wrapper of our own for LAK and HLE17, and makes some of its PAW files afresh."}, "structure": {"cell": {"a": 12.254, "b": 13.684, "c": 13.19}, "sites": [["Ba", "8c", 0.0053, 0.1916, 0.0306], ["Ba", "8c", 0.2495, 0.6902, 0.7452], ["In", "8c", 0.0604, 0.5512, 0.1942], ["In", "8c", 0.2285, 0.0272, 0.465], ["Se", "8c", 0.002, 0.7268, 0.2162], ["Se", "8c", 0.0676, 0.5743, 0.8935], ["Se", "8c", 0.0888, 0.0262, 0.8758], ["Se", "8c", 0.2326, 0.0434, 0.146], ["Se", "8c", 0.2419, 0.212, 0.4879]], "relaxed_in": "r²SCAN+rVV10", "starting_structure": "a measured one from the Crystallography Open Database"}, "values": {"band_gap_in_TASK_in_eV": 2.7, "excess_of_the_least_direct_gap_over_the_band_gap_in_TASK_in_eV": 0}, "notes_on_the_results": {"notes": ["Band gap in TASK, by VASP, on the structure that r²SCAN+rVV10 gave: 2.70 eV, direct, at Γ.", "Band gap in r²SCAN+rVV10 itself, by our DFT code in the ground state: 1.91 eV, direct, at Γ."]}, "run_times": {"this_calculation": ["VASP, TASK ground state and band-edge search (72 atoms, 4 k-points): 4.5 h on 60 vCPUs (Intel Xeon)."]}}